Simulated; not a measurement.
{"series": "the N vacancy in a stack of h-BN on monolayer MoS₂, by its depth at interface 1, monolayer MoS₂ under h-BN", "what_changes": "its depth, and with it the local bonds and strain, and the potential of any built-in field, which in a glass is an accident of this small cell", "about": "These values are gathered from the members' own records, and the series may have further members that aren't given here. A pair of members is compared in the methods that have both. The methods disagree on it if two put it in opposite orders, each by more than any stated margin, and it's otherwise too close to tell if one is within that margin. Signs are counted likewise. A percentage is null where the mean size is within the margin. Agreement between methods doesn't show that they're right.", "quantities": [{"quantity": "the formation energy of charge +1, in eV, with atoms exchanged with their elements and the Fermi level at the valence edge of monolayer MoS₂", "methods_and_checks": ["Plane-wave PAW DFT, with waves that fade out about a cutoff of 510 eV and end at 561, the one k-point (¼, ¼, ¼) and 0.01 eV of Gaussian smearing. The meta-GGA r²SCAN and the screened hybrid HSE06 each relaxed all the atoms, at a fixed lattice. In this stack r²SCAN has rVV10 and HSE06 has D3(BJ), and the others have no dispersion. In the model that corrects for periodic images, the sheet has its bulk crystal's permittivities over one layer's spacing, and a further 0.6 Å of vacuum, with smoothed edges, parts it from the insulator on each side. That width was fitted to the far atoms' potentials in 58 charged states of such stacks with glasses, and in five with h-BN. Each cell is a periodic stack of 200 to 350 atoms or so, and a charge's images are corrected for in a model of layered dielectrics. Each charge has the lowest form that a search found near that site with the charge kept at the defect. Where a level lies outside the stack's gap, one of its charges is only metastable, and may lie several eV over a form that gives its carrier to the bands. A layer's band edges are calculated apart, in the same functional on a k-mesh, and lined up by the potential at its inner atoms. They are the bulk material's, and lack a thin layer's confinement, though a monolayer's are those of the lone sheet. A crystal's have r²SCAN's shift from spin–orbit coupling, which nothing else has, and a glass's lie in the tails of its bands. Against 10 measured levels of dangling bonds at Si and SiC under SiO₂, HSE06 was 0.58 eV off on average (28% of the gap). That failed our check, as it did no better between like cases than predicting no change. On Si its +1/0 levels were on average 0.31 eV too low (28%), and its 0/−1 levels 0.13 eV too high (12%). On SiC those of a C adatom over a second-layer C, which may not be the measured centre, were 2.01 eV too high (62%). Against 46 measured levels of main-group defects in bulk crystals, placed in the middle of such stacks' channels, HSE06 gave a value for 43, and was 0.13 eV off on average (7% of the gap). That missed our marks, but beat predicting no change between like cases. Against 24 measured levels of transition metals placed likewise, HSE06 was 0.18 eV off on average (13% of the gap). That passed our check. Against 9 measured levels in insulators, which are less surely assigned, HSE06 gave a value for 7, and was 0.54 eV off on average (8% of the insulator's calculated gap), mostly too low. That missed our marks, but beat predicting no change between like cases. Against 36 measured valence offsets at insulators, HSE06 was 0.73 eV off on average (36% of their size), mostly too low. That missed our marks, but beat predicting no change between like cases. HSE06's isotropic hyperfine couplings were a median of 22% from 9 measured ones. That missed our marks, but beat predicting no change between like cases."], "members": [{"member": "1.8 Å into the h-BN from interface 1, monolayer MoS₂ under h-BN (at N179, which was bonded to three B)", "note": "In HSE06's charge +1 the whole sheet has slid along the film, as only so small a cell allows. That is in its energy. In HSE06's charge +1 the atoms that have moved or rebonded reach nearly or right across the cell, so that form may need its own periodic images. ", "HSE06": 5.38, "HISS": 5.42, "r²SCAN": 5.4}, {"member": "5.1 Å into the h-BN from interface 2, monolayer MoS₂ over h-BN (at N183, which was bonded to three B)", "note": "Its own record counts from the other face of monolayer MoS₂, whose edge differs by -0.00 eV in HSE06. In HSE06's charge +1 the whole sheet has slid along the film, as only so small a cell allows. That is in its energy. In HSE06's charge +1 the atoms that have moved or rebonded reach nearly or right across the cell, so that form may need its own periodic images. ", "HSE06": 5.42, "HISS": 5.47, "r²SCAN": 5.44}], "agreement": {"margin": 0.05, "all methods": {"on_each_member's_sign": {"agree": 2, "disagree": 0}, "on_each_pair's_order": {"agree": 0, "disagree": 0, "too_close_to_tell": 1}}, "HISS against HSE06": {"on_each_member's_sign": {"agree": 2, "disagree": 0}, "on_each_pair's_order": {"agree": 0, "disagree": 0, "too_close_to_tell": 1}, "mean_difference": 0.045, "mean_absolute_difference_as_percent_of_the_mean_size": 0.8, "mean_absolute_difference_in_changes_between_members_as_percent_of_their_mean_size": null}, "r²SCAN against HSE06": {"on_each_member's_sign": {"agree": 2, "disagree": 0}, "on_each_pair's_order": {"agree": 0, "disagree": 0, "too_close_to_tell": 1}, "mean_difference": 0.02, "mean_absolute_difference_as_percent_of_the_mean_size": 0.4, "mean_absolute_difference_in_changes_between_members_as_percent_of_their_mean_size": null}}}]}